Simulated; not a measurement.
{"formula": "Na2FeO3", "space_group": "P-1", "property": "altermagnetism and spin splitting", "method": {"name": "r²SCAN+U (U = 2.5 eV on Fe)", "program": "dft", "known_error": "Its classing of a given order agreed with a second analysis for all 137 antiferromagnets in our tests, so it is as sure as the calculated order and structure."}, "notes": ["The remaining notes are on the crystal's structure and ground state.", "In our tests on oxides, the gap in r²SCAN with a U missed measured ones by 0.5 eV on average, and was about as often too wide as too narrow.", "r²SCAN+U can choose the wrong magnetic order, or give one to a crystal that really has none."], "caution": "The crystal's structure or ground state is in some doubt; see the notes after the results.", "structure": {"cell": {"a": 5.231, "b": 5.238, "c": 5.572, "alpha": 80.12, "beta": 72.07, "gamma": 63.28}, "sites": [["Na", "1a", 0, 0, 0], ["Na", "1f", 0.5, 0, 0.5], ["Na", "2i", 0.1589, 0.6849, 0.4923], ["Fe", "2i", 0.3291, 0.3337, 0.0013], ["O", "2i", 0.1058, 0.3564, 0.7935], ["O", "2i", 0.2807, 0.0345, 0.2081], ["O", "2i", 0.4524, 0.6169, 0.8013]], "relaxed_in": "r²SCAN+U (U = 2.5 eV on Fe)", "starting_structure": "a calculated one from the Materials Project"}, "values": {"is_altermagnet": false, "largest_spin_moment_within_a_sphere_μB": 3.28}, "ground_state": {"method": "r²SCAN+U", "program": "dft", "energy_above_hull_meV_per_atom": 20, "magnetic_order": "antiferromagnetic"}, "notes_on_the_results": {"notes": ["In the calculated order, spins are opposed in all of the Fe–Fe pairs at 3.00 Å and in all at 3.08 Å. The real crystal's pattern can be another.", "It isn't an altermagnet, since an inversion takes one spin's atoms to the other's, which makes the two spins' bands the same at every k-point. None of the orders that were searched is one.", "The remaining notes are on the crystal's structure and ground state.", "The crystal lies 20 meV per atom above another structure of this formula, one from our own calculations in space group C2/c."]}}